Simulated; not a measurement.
{"fragment": "CO", "formula": "CO", "covered_by": "CO*, 10 in the cell, or 8.6 a nm²", "face": "NiSi(111)", "about": "Part of a network of reactions for the thermal atomic layer deposition of NiSi on itself. The slab was cut from the crystal at rev-vdW-DF2's lattice (a = 5.156, b = 3.364, c = 5.600 Å), and is 8.2 Å thick, with its lowest 57% of atoms held and Ni and Si outermost. In rev-vdW-DF2 it had the lowest surface energy, by only 1 to 3%, of 39 endings of 9 low-index faces that aren't polar, each in its smallest cell, at chemical potentials midway between those of the film's equilibria with its two neighbouring solids. In rev-vdW-DF2's tests of this slab with Cl, CO and an adatom, a finer k-mesh than the energies' moved an energy of adsorption by up to 0.01 eV (0.8%), a wider cell (where the site was the same) by 0.009 eV (0.7%), and more held layers by 0.03 eV (2.3%), where the percentages are of those energies' mean size.", "method": "Plane-wave PAW DFT in our DFT code. rev-vdW-DF2 made the structures and vibrations, from starts that learned potentials proposed, and r²SCAN+rVV10, optB88-vdW and RPBE are single points on those structures. optB88-vdW is close kin to rev-vdW-DF2, so their agreement shows little. RPBE has no dispersion, so it binds large fragments too weakly, to the slab and to each other. A star marks what is adsorbed. Energies are electronic, with no zero-point energy unless they say so. PET-MAD ran with D3 dispersion. The slab is Ni42Si48, with its lowest 51 atoms held, in a cell of 1.16 nm² by 25 Å, with a dipole correction. Its k-mesh is 2×2 shifted for structures and 3×3 shifted for energies, which are extrapolated from a Gaussian smearing of 0.2 eV. Each energy had a search for lower electronic states. rev-vdW-DF2's also tested for a magnet, and the other methods have spin only where it found one. In a bond or a structure the slab's atoms are marked (s) and the layer's (l), and z is from the slab's highest atom under the layer alone. Atoms count as bonded within 1.22 times the sum of their covalent radii plus 0.1 Å, and hollows of different stacking aren't told apart. Wavenumbers are with the slab held still, so by the reduced mass the stretch of a bond to one of its atoms is too low, by up to about half where that atom is much the lighter. The layer is held still too, so the stretch of a heavy atom's bond to one of its light atoms can be several times too low. The layer's copies are spectators, and whatever the equation names is added to them. Every structure has that same count, which stay whole on the slab but are arranged anew, and its energy is taken against the layer alone, as its own search arranged it, which needn't be the lowest way. What is added can squeeze the spectators into the rest of a small cell, which can cost more than on a wide face at this coverage. Only a metal atom that is added, bare or in a complex, may bond to spectators, and not if one of its ligands is their like. Any other bond to one counts as another species, and so as another step. Whether such a layer would form, or last at a process's temperature, isn't tested here.", "the_layer_alone_in_rev-vdW-DF2": {"copies_by_their_bonds": {"C to 1 Ni": 6, "C to 2 Si": 2, "C to 1 Ni and 3 Si; O to 1 Si": 2}, "it_rebuilds_the_face": "It moves atoms of the slab by up to about 0.8 Å."}, "known_errors": ["Against 9 binding energies of H, O and small molecules on Ru, Rh and Ir, derived from measurements, the mean absolute error was 0.33 eV (29% of the mean size) in rev-vdW-DF2, 0.49 (43%) in r²SCAN+rVV10, 0.33 (29%) in optB88-vdW and 0.29 (25%) in RPBE. In rev-vdW-DF2, all of them were too strong. RPBE's error is mostly that of NH₃ and two alkanes, which it binds too weakly or not at all. In rev-vdW-DF2, 7 differences between them of over 0.2 eV (0.61 on average) were 25% off, and 100% had the right sign. So rev-vdW-DF2 missed our pass mark (0.2 eV and 25%, with differences under 50% off and 85% right in sign). Trends between faces are barely tested. No measured case had a halogen, a precursor or a large ligand, or was on Mo or a compound.", "That check is of clean faces. Among spectators only two values were checked, water's binding among O on Ru and CO's barrier to burning among O on Rh (with 0.44 of a layer, against the measured 0.5), and the mean absolute error was 0.18 eV (20% of the mean size) in rev-vdW-DF2, 0.33 (37%) in r²SCAN+rVV10, 0.18 (21%) in optB88-vdW and 0.27 (30%) in RPBE. These are too few for a pass.", "A lower arrangement may exist. A fragment that is no step's reactant has seldom had such a start.", "Of 161 random states and tops on covered faces, a search twice as long from another seed found one lower by over 0.1 eV for 29 (18%), by 1.12 eV at most, and only a higher one for 25. It found one for 1 of the 2 that had none.", "In 14 random cases with no spin in the narrower cells, VASP's r²SCAN+rVV10 gave the saddles' heights over their two ends within 0.008 eV of this program's on average (1.0% of their mean size), and 0.04 eV at worst."], "search": "The learned potential PET-MAD relaxed 118 starts, and then 64 changes to the lowest. Some were set aside, as it bonded to a spectator (1 start); a spectator rose out of contact with the slab (1 start). Another learned potential relaxed the lowest again. DFT relaxed 5 of the proposed structures.", "reaction": "CO(g) → CO*", "its_energy_eV": {"covered": {"rev-vdW-DF2": -0.47, "r²SCAN+rVV10": -0.4, "optB88-vdW": -0.43, "RPBE": 0.03, "range": "0.50 eV, 150% of their mean size (0.07 eV without RPBE)", "signs": "too near zero to tell"}, "clean": {"rev-vdW-DF2": -1.01, "r²SCAN+rVV10": -1.08, "optB88-vdW": -0.98, "RPBE": -0.68}}, "rise_from_the_clean_face_eV": {"rev-vdW-DF2": 0.55, "r²SCAN+rVV10": 0.68, "optB88-vdW": 0.55, "RPBE": 0.71, "range": "0.16 eV, 26% of their mean size (0.13 eV without RPBE)", "signs": "agree"}, "in_rev-vdW-DF2": {"bonded": "C to 2 Si", "bonded_on_the_clean_face": "C to 2 Si", "bonds_to_the_slab_Å": {"C1–Si(s)": [1.96, 2.1]}, "own_bonds_Å": {"C1–O2": 1.19}, "bader_charge_e": -0.91, "bader_charges_e": {"C1": 0.13, "O2": -1.04}, "work_function_eV": {"the_layer_alone": 5.61, "with_it": 5.82}, "wavenumbers_cm-1": "72 169 323 413 482 1751", "to_the_nearest_spectators_Å": ["O2–C(l) 3.03", "C1–C(l) 3.26", "C1–C(l) 3.52"], "structure_Å": "C1 0.00 0.00 1.13; O2 -0.28 0.07 2.28; Si(s) -1.24 -0.36 -0.53; Si(s) 1.53 0.14 -0.08; C(l) -2.93 1.33 1.58; C(l) 2.54 -2.00 1.60; C(l) -1.27 -3.25 0.67"}, "run_times": ["a search for a fragment's layers with the learned potential PET-MAD (132 atoms): 4,384 s on 16 vCPUs (AMD EPYC).", "anneals by molecular dynamics, and relaxations with a learned potential, and not DFT (110 atoms): 133 s on one shared H100.", "relaxations with a learned potential, and not DFT, 2 runs (110 to 112 atoms): 1 to 2 s each on one shared H100.", "rev-vdW-DF2 relaxation of a slab in our DFT code, 10 runs (110 to 112 atoms): 83 to 289 s each on 16 vCPUs (AMD EPYC, Intel Xeon).", "rev-vdW-DF2 single point on a slab in our DFT code, with a search for lower electronic states, 3 runs (110 to 112 atoms): 34 to 464 s each on 16 vCPUs (AMD EPYC, Intel Xeon).", "a search for a fragment's poses with the learned potential PET-MAD (92 atoms): 220 s on 16 vCPUs (AMD EPYC).", "a search for a fragment's poses among spectators with the learned potential PET-MAD (112 atoms): 569 s on 16 vCPUs (AMD EPYC).", "r²SCAN+rVV10 single point on a slab in our DFT code, with a search for lower electronic states, 2 runs (110 to 112 atoms): 135 to 182 s each on 16 vCPUs (AMD EPYC).", "optB88-vdW single point on a slab in our DFT code, with a search for lower electronic states, 2 runs (110 to 112 atoms): 77 to 83 s each on 16 vCPUs (AMD EPYC, Intel Xeon).", "RPBE single point on a slab in our DFT code, with a search for lower electronic states, 2 runs (110 to 112 atoms): 44 to 45 s each on 16 vCPUs (AMD EPYC).", "rev-vdW-DF2 force constants of an adsorbate by finite differences in our DFT code (112 atoms): 805 s on 16 vCPUs (Intel Xeon)."]}